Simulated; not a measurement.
{"formula": "BaLa2MnN4", "space_group": "Cmcm", "property": "lattice thermal conductivity", "of": {"temperature_K": 300}, "method": {"name": "harmonic phonons by finite displacements in r²SCAN", "program": "Our DFT code for the forces and phonopy 4.13 for the interpolation, with our own scripts for the force constants and sums", "known_error": "In our tests of r²SCAN, 11 of 136 crystals with a measured structure had an imaginary mode, and in 7 crystals whose lowest mode was at 20i to 73i cm⁻¹, VASP's lay within 9 cm⁻¹ of it."}, "notes": ["The electrons are smeared by 0.15 eV, which weakens any anomaly that comes from the Fermi surface.", "The k-points can move a metal's low modes far: in our tests a denser mesh raised one by half in one metal, and made a large imaginary one real in another.", "The remaining notes are on the crystal's structure and ground state.", "r²SCAN can give a metal moments that are too large, or that the real one lacks, and can choose the wrong order."], "caution": "The crystal's structure or ground state is in some doubt; see the notes after the results.", "structure": {"cell": {"a": 3.649, "b": 12.62, "c": 12.32}, "sites": [["Ba", "4c", 0, 0.1001, 0.25], ["La", "8f", 0, 0.3693, 0.0422], ["Mn", "4c", 0, 0.819, 0.25], ["N", "4a", 0, 0, 0], ["N", "4c", 0, 0.3815, 0.25], ["N", "8f", 0, 0.2601, 0.6291]], "relaxed_in": "r²SCAN", "starting_structure": "a calculated one from the Alexandria database"}, "values": {"conductivity_W_per_m_K": null}, "ground_state": {"method": "r²SCAN", "program": "our DFT code", "energy_above_hull_meV_per_atom": 52, "magnetic_order": "antiferromagnetic"}, "notes_on_the_results": {"notes": ["No conductivity was calculated, since the Boltzmann equation needs every phonon to be real.", "There are imaginary modes at 3 of the 6 wavevectors that were calculated. The lowest calculated mode is 35i cm⁻¹ at Γ. It has 41% of its kinetic energy on Ba, 38% on N and 20% on La, and moves the atoms mostly along c. N moves furthest. So in r²SCAN the crystal would distort at 0 K, but that functional can invent such a mode in a magnetic metal. In our test it gave a stable ferromagnet (hcp Co) a mode of about 250i cm⁻¹ in two codes, where PBEsol has a real one at 266 cm⁻¹.", "The remaining notes are on the crystal's structure and ground state.", "Without a U, r²SCAN may turn an insulating nitride with moments into a metal: in our tests HSE06 opened a gap of over 0.3 eV in 12 of 40 such metals."]}, "run_times": {"this_property": ["Our DFT code, r²SCAN single point, 130 runs (spin-polarised): from 29 s (16 atoms, 192 k-points) to 7.2 min (32 atoms, 256 k-points) on 16 vCPUs, summing to 5.3 h.", "phonopy, phonon spectrum and thermal properties from given force constants (16 atoms): 3 s on 4 vCPUs (Intel Xeon).", "phonopy, phonon density of states from given force constants (16 atoms): 3 s on 4 vCPUs (Intel Xeon).", "Together these used 85 vCPU-hours."]}}